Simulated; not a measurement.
{"formula": "Ca2Pt4Ge3Si", "space_group": "P-4m2", "property": "orbital make-up of the electronic states", "method": {"name": "r²SCAN, with Löwdin's projections of the states", "program": "our DFT code", "known_error": "In our tests on 61 crystals, our DFT code and VASP agreed within 0.05 eV on a centre and 1 point on a share nine times in ten, but another choice of orbitals often changes a share by 10 to 60% of itself, and typically moves a centre by 0.1 eV, or by 0.3 for an early metal's d and 0.7 for a metal's p."}, "notes": ["Our DFT code projects the states on free atoms' orbitals, made orthogonal by Löwdin's method, and our own script averages over energy, so counts and shares are approximate.", "A shell's centre is the mean energy of the middle 80% of its filled states, over all its element's atoms, and its marks are the means around their 10% and 90% points. Its count includes its share of the bonds, so a formally empty shell has one too.", "Energies are from the Fermi level, and states are counted down to −12 eV, or −17 for Ge 4s, Ge 4p and Si 3p. A shell may have gaps between its marks, so its centre is a mean and needn't be a level. Weight in a distant band can pull a mark far out, and the centre too.", "Densities of states are of both spins, and are converged to about 5%, except beside narrow peaks and in dips. Those at the Fermi level are averaged over about 0.1 eV, so beside a steep edge they take in its tail.", "The rest of the states lies in shells that aren't named, such as most elements' outer s, or in no orbital, as between the atoms. Most metals' empty p shells aren't projected on, so their neighbours' counts and shares take in part of that weight.", "The empty d shell of Ca is projected on for the shares, and not for the counts.", "The d shell of Ca is wide enough to take in part of the neighbours' states, so its weight at the Fermi level can be too high.", "These states are calculated without spin–orbit coupling, which would split Pt 5d."], "values": {"filled_shells": {"Pt 5d": {"electrons_per_atom": 9.0, "centre_eV": -4.08, "lower_mark_eV": -6.1, "upper_mark_eV": -2.0}, "Ge 4s": {"electrons_per_atom": 1.5, "centre_eV": -9.33, "lower_mark_eV": -11.2, "upper_mark_eV": -2.5}, "Ge 4p": {"electrons_per_atom": 3.1, "centre_eV": -3.99, "lower_mark_eV": -6.7, "upper_mark_eV": -0.6}, "Si 3p": {"electrons_per_atom": 3.0, "centre_eV": -3.94, "lower_mark_eV": -7.8, "upper_mark_eV": -0.6}}, "states_at_the_fermi_level_per_eV_per_atom": 0.41, "mean_states_per_eV_per_atom_in_ranges_from_the_fermi_level": {"−1.5 to 0 eV": 0.43, "−0.3 to 0 eV": 0.52, "0 to 0.3 eV": 0.37, "0 to 1.5 eV": 0.36}, "shares_at_the_fermi_level_percent": {"Pt 5d": 34, "Ge 4p": 30, "Ca 3d": 15, "Si 3p": 8, "Ge 4s": 2, "the rest": 10}, "states_at_the_fermi_level_per_eV_per_atom_of_its_element": {"Ca 3d": 0.31, "Pt 5d": 0.35, "Ge 4s": 0.032, "Ge 4p": 0.41, "Si 3p": 0.31}}, "structure": {"cell": {"a": 4.262, "c": 10.146}, "sites": [["Ca", "2g", 0, 0.5, 0.2542], ["Pt", "1a", 0, 0, 0], ["Pt", "1b", 0.5, 0.5, 0], ["Pt", "2g", 0, 0.5, 0.6224], ["Ge", "1c", 0.5, 0.5, 0.5], ["Ge", "2g", 0, 0.5, 0.8666], ["Si", "1d", 0, 0, 0.5]], "relaxed_in": "r²SCAN", "starting_structure": "a calculated one from the Alexandria database"}, "ground_state": {"method": "r²SCAN", "program": "our DFT code", "energy_above_hull_meV_per_atom": 21, "magnetic_order": "none"}, "notes_on_the_results": {"notes": ["Within 1.5 eV of the Fermi level the density of states, per eV and atom and averaged over about 0.1 eV, is highest (0.58) at −0.25 eV. Within 1.5 eV of the Fermi level it is lowest (0.21) at +1.45 eV."]}, "run_times": {"this_property": ["Our DFT code, r²SCAN single point with density of states, 2 runs (10 atoms, 256 k-points, 1,792-point k-mesh for the density of states): 32 to 33 s each on 16 vCPUs (AMD EPYC).", "Of these, the runs added for the analysis of the shells (methods run: r²SCAN) used 8.8 vCPU-minutes.", "Of these, the runs added for the analysis of the Fermi level (methods run: r²SCAN) used 8.5 vCPU-minutes.", "A calculation may also rest on runs that weren't added for it."]}}